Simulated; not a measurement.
{"formula": "Ba3ThSe7", "space_group": "Imm2", "property": "an insulator's quasiparticle gap, with spin–orbit coupling", "method": {"name": "G₀W₀ with spin–orbit coupling, starting from the crystal as relaxed in r²SCAN+rVV10", "program": "dft", "run_in": "G₀W₀ with spin–orbit coupling", "as_run": ["G₀W₀ from r²SCAN, by the DFT code, on the structure that r²SCAN+rVV10 relaxed in the DFT code, with the screening's full dependence on frequency and without phonons. Each band edge is then moved as spin–orbit coupling moves it in r²SCAN."], "by_quantity": ["band gap, least direct gap: G₀W₀ from r²SCAN, plus r²SCAN's shift by spin–orbit coupling"], "in_general": "One step of many-body perturbation theory corrects the band edges, usually r²SCAN's. With elements beyond Ni, each then moves as spin–orbit coupling moves it in r²SCAN. Excitons and phonons are left out. On 23 heavy-atom crystals it missed measured gaps by 0.2 eV on average and 0.9 at worst, mostly too wide. Beyond those, CsF's was 0.8 too narrow. Copper's filled d levels make gaps about 1 eV too narrow, probably partly because our basis is incomplete. The DFT code calculates the quasiparticle levels, and r²SCAN's with and without the coupling. Our own scripts extrapolate the first in plane waves and k-points, interpolate them onto the crystal's denser bands, and add the coupling's effect.", "caveats": ["No parameter was fitted to measurement, but r²SCAN is G₀W₀'s usual start here because it came nearest to measured gaps in tests, which may have included this crystal."]}, "notes": ["G₀W₀ from r²SCAN, by the DFT code, on the structure that r²SCAN+rVV10 relaxed in the DFT code, with the screening's full dependence on frequency and without phonons. Each band edge is then moved as spin–orbit coupling moves it in r²SCAN."], "structure": {"cell": {"a": 5.825, "b": 12.484, "c": 9.534}, "sites": [["Ba", "2a", 0, 0, 0], ["Ba", "4d", 0, 0.2605, 0.2917], ["Th", "2b", 0, 0.5, 0.9072], ["Se", "2a", 0, 0, 0.3493], ["Se", "4c", 0.2955, 0, 0.699], ["Se", "4d", 0, 0.2664, 0.9479], ["Se", "4d", 0, 0.4046, 0.6113]], "relaxed_in": "r²SCAN+rVV10", "starting_structure": "a calculated one from the Materials Project"}, "values": {"band_gap_by_G₀W₀_plus_r²SCAN's_shift_by_spin–orbit_coupling_in_eV": 2.24, "least_direct_gap_by_G₀W₀_plus_r²SCAN's_shift_by_spin–orbit_coupling_in_eV": 2.27, "excess_of_the_least_direct_gap_over_the_band_gap_by_G₀W₀_plus_r²SCAN's_shift_by_spin–orbit_coupling_in_eV": 0.04}, "notes_on_the_results": {"notes": ["Band gap in G₀W₀, with spin–orbit coupling: 2.24 eV, indirect, from a point near k = (0.54, 0, 0) to the zone-boundary point k = (0.5, 0.5, 0). At their nearest, the two edges' k-points lie 0.26 Å⁻¹ apart. The least direct gap is 2.27 eV, at a point near k = (0.51, 0, 0). Other k-points, in another valley or along a flat band, lie so near an edge in energy that whether the gap is direct is too close to tell. Taken at face value, the conduction band is 0.02 eV higher at a point near k = (0.5, 0, 0) than at the zone-boundary point k = (0.5, 0.5, 0). Here k is in the reciprocal axes of the conventional cell. Without the coupling the band gap is 2.28 eV. The steps and the error that follow are of that gap.", "In r²SCAN without rVV10, G₀W₀'s two edge states lie 1.20 eV apart. With bare exact exchange in place of r²SCAN's exchange and correlation they would lie 7.1 eV apart, so screening takes back 4.8 eV. The quasiparticles' weights Z are 0.77 at the top and 0.79 at the bottom.", "Convergence: 96 k-points, with the screening and the empty bands cut off at 100 eV, give an unconverged 2.23 eV. Extrapolating the mesh, from 45 and 96 points, changes that by −0.03 eV. Extrapolating the basis, by runs with harder PAW files and cutoffs of up to 260 eV on a coarser mesh, and by a remainder that is fitted to higher cutoffs in small cells, changes it by +0.09 eV. The numerical error is about ±0.08 eV, mostly from the basis."], "on_the_method": {"caveats": ["The numerical error is about ±0.08 eV, mostly from the basis."], "uncertainty_of_the_calculation": {"band gap": "0.08 eV"}}}, "run_times": {"this_calculation": ["G₀W₀@r²SCAN quasiparticle energies with their ground state, 2 runs (11 atoms): 27 s (4 k-points, 1,745 bands, 165 eV screening cutoff) and 55 s (24 k-points, 864 bands, 100 eV screening cutoff) on 16 vCPUs (AMD EPYC).", "G₀W₀@r²SCAN quasiparticle energies with their ground state, 3 runs (11 atoms): from 51 s (4 k-points, 3,377 bands, 260 eV screening cutoff) to 3.1 min (96 k-points, 864 bands, 100 eV screening cutoff) on 60 vCPUs (AMD EPYC), summing to 5.4 min.", "G₀W₀@r²SCAN quasiparticle energies with their ground state, 2 runs (11 atoms, 4 k-points): 16 s (864 bands, 100 eV screening cutoff) and 26 s (924 bands, 105 eV screening cutoff) on 4 vCPUs (AMD EPYC).", "r²SCAN+rVV10 single point with band energies, 3 runs (11 atoms, 32 k-points): from 8 s (bands at 2 k-points) to 11 s (bands at 13 k-points) on 4 vCPUs (AMD EPYC), summing to 30 s.", "r²SCAN single point, 2 runs (11 atoms): 19 s (32 k-points) and 47 s (135 k-points) on 4 vCPUs (AMD EPYC).", "r²SCAN single point with band energies (11 atoms, 32 k-points, bands at 57 k-points): 13 s on 16 vCPUs (AMD EPYC).", "r²SCAN single point with band energies, 2 runs (11 atoms, 32 k-points): 7 s (bands at 1 k-point) and 32 s (bands at 28 k-points) on 4 vCPUs (AMD EPYC).", "r²SCAN+SOC single point with band energies (11 atoms, 32 k-points, with a search for the band edges over many further k-points): 38 s on 16 vCPUs (AMD EPYC).", "Together these used 6.2 vCPU-hours."]}}